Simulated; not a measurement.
{"formula": "LaAuO", "space_group": "P4/nmm", "property": "large polarons", "method": {"name": "r²SCAN, by Fröhlich's model and Feynman's solution of it, from the band masses, the Born charges and the vibrations at Γ", "program": "dft", "known_error": "In our tests on six simple semiconductors and halides, the electrons' coupling lay within 20% of the value that follows from measurements in five (listed by Devreese, arXiv:cond-mat/0004497) and was half of it in CuCl (whose measured phonon we took from memory), and holes, edges of d or f bands and compounds of Pb, Bi or Po weren't tested."}, "notes": ["Spin–orbit coupling is left out. Where an edge is made of the levels of Au, other than s levels, it can change that carrier's mass severalfold, and the other values change with the mass.", "Masses are in electron masses, at the polar phonons' energy from each band edge, and α is the Fröhlich coupling. The model leaves out short-range forces, which can trap a carrier whatever its α."], "caution": "Some of these results are doubtful; see the notes after them.", "structure": {"origin_choice": 2, "cell": {"a": 4.05, "c": 7.562}, "sites": [["La", "2c", 0.25, 0.25, 0.1633], ["Au", "2c", 0.25, 0.25, 0.587], ["O", "2a", 0.75, 0.25, 0]], "relaxed_in": "r²SCAN", "starting_structure": "a calculated one, made by putting other elements into a structure from the Materials Project or the Crystallography Open Database and relaxing it with the learned potential PET-OMat"}, "values": {"electron_frohlich_coupling": 0.738, "electron_polaron_binding_meV": 25, "electron_polaron_mass_m_e": 0.35, "hole_frohlich_coupling": 0.868, "hole_polaron_binding_meV": 26, "hole_polaron_mass_m_e": 0.77, "mean_longitudinal_polar_phonon_meV": 31}, "ground_state": {"method": "r²SCAN", "program": "dft", "energy_above_hull_meV_per_atom": 0, "magnetic_order": "none"}, "notes_on_the_results": {"notes": ["ε∞ is 12.37 and ε₀ is 24.2, and 1/ε∞ − 1/ε₀, as a mean over directions, is 0.0420. The longitudinal polar modes that screen most lie between 7 and 63 meV. One mean stands for them only roughly.", "Electrons, at M: the conductivity mass is 0.29, and α uses ⟨√m⟩² = 0.50, over 2 bands. Summed over the polar modes, α is 0.74, and with a mean phonon of 34 meV the length √(ħ/2mω) is 15.0 Å. The polaron is bound by 25.0 meV, and its mass is 0.35. With the band's anisotropy, the coupling adds to the polaron's mass, to first order, as α = 0.98 would in a round band. By direction and band, the masses run from about 0.15 to 23 or more, so one mass stands for them only roughly. The band is no ellipsoid, and by a rough estimate its warping could change the polaron's mass by a tenth to a fifth. At 0.42 Å⁻¹ from this edge the band is still within 0.03 eV of it, so these carriers' values are rough.", "Holes, at Γ: the conductivity mass is 0.59, and α uses ⟨√m⟩² = 0.98. Summed over the polar modes, α is 0.87, and with a mean phonon of 29 meV the length √(ħ/2mω) is 11.5 Å. The polaron is bound by 25.8 meV, and its mass is 0.77. With the band's anisotropy, the coupling adds to the polaron's mass, to first order, as α = 1.49 would in a round band. By direction and band, the masses run from about 0.20 to 3.3 or more, so one mass stands for them only roughly.", "Each band within 0.12 eV of an edge is calculated out to 0.4 Å⁻¹ from it, and interpolated smoothly between the calculated directions. The conductivity mass is from the carriers' mean squared speed in those bands, by Boltzmann's weights. Their kT is set to two fifths of the phonons' energy, so that a parabolic band's current would be carried at that energy.", "For the coupling and the range of masses, a band is taken as a parabola in each direction, which understates α and the polaron's mass where it flattens further out. Where it doesn't reach the phonons' energy, the parabola is fitted where it comes nearest to that, and is rough. In the coupling, a split-off band counts by its Boltzmann factor at 300 K, or is left out if it's over 0.04 eV away and flat in some direction. A polaron's mass is the conductivity mass times the factor that Feynman's whole solution gives for the ellipsoid that best fits its band.", "With so narrow a calculated gap, ε∞ and a light band's mass can be far off, and the polarons' values with them.", "The remaining notes are on the crystal's structure and ground state.", "In r²SCAN, a gap as narrow as this crystal's is often half the real one, or less."]}, "run_times": {"this_property": ["r²SCAN DFPT Γ-point phonons, permittivity and Born charges with their ground state (6 atoms, 192 k-points, 1,183-point k-mesh for the density and further k-points of its own for the field's response): 78 s on 4 vCPUs (Intel Xeon 6975P-C).", "r²SCAN single point with band energies, 3 runs (6 atoms, 192 k-points): from 8 s (bands at 12 k-points) to 10 s (bands at 49 k-points) on 4 vCPUs (AMD EPYC), summing to 27 s.", "r²SCAN single point with band energies (6 atoms, 192 k-points, bands at 169 k-points): 16 s on 4 vCPUs (Intel Xeon).", "Together these used 8.1 vCPU-minutes."]}}